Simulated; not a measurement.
{"formula": "MnTi2O5", "space_group": "C2/c", "property": "lattice thermal conductivity", "of": {"temperature_K": 300}, "method": {"name": "the phonons' Boltzmann equation with three-phonon, four-phonon and isotope scattering but none by spins, and wave-like tunnelling between branches, on forces from r²SCAN+U", "program": "The DFT code, phono3py 4.13 and FourPhonon 1.3, with our own scripts for the force constants", "known_error": "In our test of r²SCAN near 300 K on 44 crystals that are bonded in three dimensions, it lay typically 13% above single crystals' measured values and 50% above polycrystals', and one in ten was off by a factor of 2. None of those was a metal or a magnet, or held hydrogen."}, "notes": ["The crystal is taken as perfectly ordered, and any mixing of its elements on one kind of site, as in a solid solution, would usually lower the conductivity, and greatly if their masses differ widely.", "The conductivity is a mean over directions, for the perfect lattice as it is at 0 K, whether or not that survives to this temperature.", "The force constants were fitted to the forces in 86 randomly displaced supercells, with Born charges found by perturbation theory with PBEsol+U, on the crystal as relaxed in that, with a U of 3.9 eV on Mn.", "The forces are those of the antiferromagnetic state that was calculated, at 0 K. Heat that the spins carry is left out, and so is their scattering of phonons. That scattering would lower the lattice's part, above all where the spins are disordered. In our test at 300 K, MnF₂, MnO and MnTe, and NiO and Fe₂O₃ with a U, came out at 0.7 to 1.4 times their measured conductivities, but Cr₂O₃ at 3.4 times.", "The strongest bonds set the cubic forces' share, which says little of a loosely held atom.", "The carriers' medians are weighted by the heat that each mode carries, and that of the free path needn't be the product of the other two. These medians follow whichever modes still carry the heat, so more scattering can raise them.", "Branches are counted from the lowest at each wavevector.", "The phonons' mesh has 350 wavevectors, and a listed mode's share of the heat is that of all its equivalent wavevectors together. The modes nearest Γ also stand for the longer waves that the mesh misses, so their shares, and those of the lowest frequencies, depend on the mesh.", "Tunnelling between branches is in the conductivity, and is left out of the shares of the heat and of the medians.", "The heat capacity and the diffusivity too are the vibrations' alone.", "Wavevectors q are in the reciprocal axes of the conventional cell.", "The remaining notes are on the crystal's structure and ground state.", "In our tests on oxides of divalent Mn or Ni, the gap in r²SCAN with a U was mostly too narrow, by up to 1.8 eV.", "r²SCAN+U can choose the wrong magnetic order, or give one to a crystal that really has none."], "caution": "The crystal's structure or ground state is in some doubt; see the notes after the results.", "values": {"conductivity_W_per_m_K": 5.7, "conductivity_by_axis_W_per_m_K": {"a": 5.8, "b": 5.1, "c": 6.1}, "isotopically_pure_conductivity_W_per_m_K": 5.7, "conductivity_in_100_nm_grains_W_per_m_K": 4.2, "conductivity_by_axis_within_one_100_nm_grain_W_per_m_K": {"a": 4.0, "b": 3.8, "c": 4.8}, "frequency_below_which_heat_is_carried_in_100_nm_grains_cm-1": {"50%": 94, "90%": 299}, "percent_of_heat_by_the_lowest_three_branches_in_100_nm_grains": 64, "lattice_thermal_diffusivity_mm2_per_s": 2.0, "isochoric_heat_capacity_MJ_per_m3_K": 2.86, "heat_carriers": {"median_free_path_nm": 28, "median_speed_km_per_s": 3.7, "median_lifetime_ps": 5.8, "percent_of_heat_capacity_that_carries_half_the_heat": 0.61}, "frequency_below_which_heat_is_carried_cm-1": {"50%": 80, "90%": 247}, "percent_of_heat_by_frequency_cm-1": {"0 to 50": 23, "50 to 100": 43, "100 to 150": 13, "150 to 200": 7, "200 to 250": 4, "250 to 300": 3, "300 to 350": 2, "350 to 400": 1, "over 400": 4}, "percent_of_heat_by_branch": {"1": 26, "2": 29, "3": 19, "4": 2, "5": 1, "6": 2, "7 to 48": 20}, "modes_that_carry_the_most_heat": [{"branch": 1, "at": "q = (1/5, 0, 0)", "equivalent_wavevectors": 2, "frequency_cm-1": 28, "speed_km_per_s": 3.8, "lifetime_ps": 100, "percent_of_heat": 5.5}, {"branch": 2, "at": "q = (1/5, 0, 0)", "equivalent_wavevectors": 2, "frequency_cm-1": 29, "speed_km_per_s": 4.1, "lifetime_ps": 49, "percent_of_heat": 3.1}, {"branch": 2, "at": "q = (0, 1/7, 0)", "equivalent_wavevectors": 2, "frequency_cm-1": 38, "speed_km_per_s": 4.1, "lifetime_ps": 33, "percent_of_heat": 3.0}, {"branch": 3, "at": "q = (0, 1/7, 0)", "equivalent_wavevectors": 2, "frequency_cm-1": 72, "speed_km_per_s": 7.8, "lifetime_ps": 9.0, "percent_of_heat": 2.9}, {"branch": 2, "at": "q = (1/5, 0, −1/5)", "equivalent_wavevectors": 2, "frequency_cm-1": 41, "speed_km_per_s": 4.1, "lifetime_ps": 30, "percent_of_heat": 2.7}, {"branch": 3, "at": "q = (0, 0, 1/5)", "equivalent_wavevectors": 2, "frequency_cm-1": 81, "speed_km_per_s": 7.5, "lifetime_ps": 8.9, "percent_of_heat": 2.6}, {"branch": 3, "at": "q = (1/5, 1/7, 0)", "equivalent_wavevectors": 4, "frequency_cm-1": 91, "speed_km_per_s": 7.3, "lifetime_ps": 5.8, "percent_of_heat": 2.6}, {"branch": 3, "at": "q = (1/5, 0, 0)", "equivalent_wavevectors": 2, "frequency_cm-1": 56, "speed_km_per_s": 7.7, "lifetime_ps": 11, "percent_of_heat": 2.5}], "heat_capacity_weighted_anharmonic_linewidth_percent_of_frequency": 3.1, "cubic_forces_at_classical_thermal_displacements_percent_of_harmonic": 15, "four_phonon_percent_of_heat_carrying_phonons_scattering": 6, "tunnelling_percent_of_conductivity": 14}, "structure": {"cell": {"a": 10.017, "b": 5.297, "c": 7.09, "beta": 110.13}, "sites": [["Mn", "4a", 0, 0, 0], ["Ti", "8f", 0.1337, 0.4863, 0.2178], ["O", "4e", 0, 0.2264, 0.25], ["O", "8f", 0.0866, 0.362, 0.9434], ["O", "8f", 0.1984, 0.1801, 0.6704]], "relaxed_in": "r²SCAN+U (U = 1.7 eV on Mn and 1.4 eV on Ti)", "starting_structure": "a calculated one from the Open Quantum Materials Database"}, "ground_state": {"method": "r²SCAN+U", "program": "dft", "energy_above_hull_meV_per_atom": 35, "magnetic_order": "antiferromagnetic"}, "notes_on_the_results": {"notes": ["The conductivity would be 6% higher without four-phonon scattering, and unchanged in the relaxation-time approximation.", "Our own correction for the longest sound waves, which phono3py's mesh samples poorly, gives 15% of the conductivity.", "The grains' walls are taken to scatter every phonon. The conductivity in grains includes 0.77 W/(m K) of tunnelling, which was calculated again with the walls' scattering added to the modes' widths. The values by axis within one grain include tunnelling.", "Tunnelling isn't calculated again for the mean values without four-phonon scattering and with one isotope of each element, but is held at 0.77 W/(m K).", "By the fitted force constants, the lowest optical mode at Γ is 126 cm⁻¹, moving the atoms mostly along c, with 68% of its kinetic energy on Mn and 27% on Ti; and the lowest mode of the waves that double the cell, at the zone-boundary point q = (1, 0, 0), is 83 cm⁻¹, moving the atoms mostly along c, with 58% of its kinetic energy on Mn, 29% on Ti and 13% on O. A mode can be low because its atoms are heavy, so these shares needn't show which atom is held most loosely.", "A separate calculation of its harmonic spectrum, by frozen waves, found no imaginary mode at its own wavevectors.", "The remaining notes are on the crystal's structure and ground state.", "Another structure of this formula, one built by analogy in space group Cmcm, lies 19 meV per atom below the crystal."]}, "run_times": {"this_property": ["Drawing of randomly displaced supercells: 3 s on 4 vCPUs (AMD EPYC).", "r²SCAN+U single point, 90 runs (spin-polarised): from 9 s (48 atoms, 9 k-points) to 1.7 min (80 atoms, 12 k-points) on 16 vCPUs, summing to 49 min.", "PBEsol+U single point (16 atoms, 72 k-points, spin-polarised): 18 s on 4 vCPUs (Intel Xeon).", "PBEsol+U single point (16 atoms, 245 k-points, spin-polarised): 14 s on 16 vCPUs (AMD EPYC).", "PBEsol+U relaxation (16 atoms, 72 k-points, spin-polarised, 7 steps): 9 s on 16 vCPUs (AMD EPYC).", "PBEsol+U single point with band energies, 3 runs (16 atoms, 245 k-points, spin-polarised): from 13 s (bands at 30 k-points) to 17 s (bands at 92 k-points) on 16 vCPUs (AMD EPYC), summing to 45 s.", "PBEsol+U DFPT permittivity and Born charges with their ground state (16 atoms, 100 k-points, further k-points of its own for the field's response, spin-polarised): 40 s on 16 vCPUs (AMD EPYC).", "phono3py and FourPhonon, phonon Boltzmann transport with three-phonon scattering and randomly sampled four-phonon processes, after a fit of force constants to given forces (16 atoms, 350 three-phonon q-points): 4.5 min on 16 vCPUs (AMD EPYC).", "Together these used 15 vCPU-hours."]}}